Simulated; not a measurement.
{"formula": "ZnNiMoO(PO4)2", "space_group": "Pnma", "property": "band gap", "method": {"name": "HSE06, without phonons or spin–orbit coupling", "program": "dft", "known_error": "In our tests on 44 magnetic insulators of 3d metals, HSE06 missed the measured gap, mostly an edge of absorption, by 0.7 eV on average, and was usually too wide."}, "notes": ["An atomic sphere holds only a third to three quarters of a 4d or 5d ion's spin.", "The remaining notes are on the crystal's structure and ground state.", "The gap in r²SCAN+U may be too narrow, but a U on Mo or W can also open a gap in a crystal that is really a metal.", "r²SCAN+U can choose the wrong magnetic order, or give one to a crystal that really has none."], "caution": "Some of these results are doubtful; see the notes after them.", "structure": {"cell": {"a": 14.207, "b": 6.383, "c": 7.432}, "sites": [["Zn", "4c", 0.1856, 0.25, 0.0445], ["Ni", "4a", 0, 0, 0], ["Mo", "4c", 0.1179, 0.25, 0.6366], ["P", "4c", 0.3113, 0.25, 0.6332], ["P", "4c", 0.4258, 0.25, 0.1509], ["O", "4c", 0.0059, 0.25, 0.4882], ["O", "4c", 0.0677, 0.25, 0.8753], ["O", "4c", 0.2368, 0.25, 0.4813], ["O", "4c", 0.2464, 0.25, 0.8018], ["O", "4c", 0.4714, 0.25, 0.3373], ["O", "8d", 0.1309, 0.545, 0.1261], ["O", "8d", 0.1393, 0.5645, 0.6238]], "relaxed_in": "r²SCAN+U (U = 2.4 eV on Ni and 2.7 eV on Mo)", "starting_structure": "a calculated one from the Materials Project"}, "values": {"band_gap_eV": 2.01, "gap_type": "direct", "valence_top_at": "Γ", "conduction_bottom_at": "Γ", "least_direct_gap_eV": 2.01, "sizes_of_the_largest_moments_within_atomic_spheres_μB": {"Ni": 1.71, "Mo": 1.01}}, "ground_state": {"method": "r²SCAN+U", "program": "dft", "energy_above_hull_meV_per_atom": 69, "band_gap_eV": 1.68, "magnetic_order": "ferrimagnetic"}, "notes_on_the_results": {"notes": ["Both edges belong to the spin of the negative moments.", "HSE06 can hold up moments and open a false gap in a compound of a 4d or 5d metal that is really a metal, as many ruthenates and molybdates are.", "The remaining notes are on the crystal's structure and ground state.", "The crystal's relaxation moved far from the starting structure."]}, "run_times": {"this_property": ["HSE06 single point with band energies, 2 runs (56 atoms, 18 k-points, bands at 6 k-points, spin-polarised): 2.3 to 3.2 min each on 32 vCPUs (Intel Xeon).", "PBEsol+U single point, 2 runs (56 atoms, 4 k-points, spin-polarised): 40 to 41 s each on 4 vCPUs (Intel Xeon).", "PBEsol+U search for the lowest filling of the orbitals (56 atoms, 4 k-points, spin-polarised, light settings): 2.4 min on 16 vCPUs (Intel Xeon).", "Together these used 3.7 vCPU-hours."]}}